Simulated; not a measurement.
{"formula": "Na5Co2S4Br", "space_group": "I4mm", "property": "band gap", "method": {"name": "HSE06, without phonons or spin–orbit coupling", "program": "dft", "known_error": "In our tests on 44 magnetic insulators of 3d metals, HSE06 missed the measured gap, mostly an edge of absorption, by 0.7 eV on average, and was usually too wide."}, "notes": ["Excitations within a partly filled d shell can absorb light far below this gap.", "Coordinates of k are in the reciprocal axes of the conventional cell.", "The remaining notes are on the crystal's structure and ground state.", "r²SCAN can choose the wrong magnetic order, or give one to a crystal that really has none."], "values": {"band_gap_eV": 3.61, "gap_type": "indirect", "valence_top_at": "zone-boundary point k = (0.5, 0, 0.5)", "conduction_bottom_at": "Γ", "least_direct_gap_eV": 3.7, "least_direct_gap_at": "zone-boundary point k = (1, 0, 0)"}, "structure": {"cell": {"a": 9.079, "c": 6.223}, "sites": [["Na", "2a", 0, 0, 0], ["Na", "8c", 0.2156, 0.2156, 0.3616], ["Co", "4b", 0, 0.5, 0.3076], ["S", "8d", 0.3113, 0, 0.0577], ["Br", "2a", 0, 0, 0.5333]], "relaxed_in": "r²SCAN", "starting_structure": "a calculated one from the Open Quantum Materials Database"}, "ground_state": {"method": "r²SCAN", "program": "dft", "energy_above_hull_meV_per_atom": 0, "band_gap_eV": 1.61, "magnetic_order": "antiferromagnetic"}, "run_times": {"this_property": ["HSE06 single point with band energies (12 atoms, 45 k-points, bands at 5 k-points, spin-polarised): 82 s on 16 vCPUs (AMD EPYC)."]}}